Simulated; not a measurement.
{"formula": "RuPtGa2", "space_group": "P4/mmm", "property": "electric field gradients and quadrupole couplings", "method": {"name": "r²SCAN", "program": "dft", "known_error": "These runs use's own PAW data, which differ from the ground state's."}, "notes": ["The gradients are for atoms at rest. Vzz is the tensor's principal value of largest size. A coupling is the size of eQVzz/h, for the isotope's tabulated quadrupole moment Q (Stone, IAEA, INDC(NDS)-0833, 2021).", "Spin–orbit coupling is left out, which can move the gradients at and beside Pt. In our tests it moved some heavy elements' by next to nothing, and Bi's in Bi₂Se₃ by over half.", "We haven't compared a gradient at Pt with measurement, so the known error doesn't cover it."], "caution": "Some of these results are doubtful; see the notes after them.", "values": {"sites": {"Ru": {"Vzz_1e21_V_per_m2": 1.74, "asymmetry": 0.0, "isotope": "101Ru", "quadrupole_coupling_size_MHz": 19.4, "highest_NQR_line_MHz": 5.81}, "Pt": {"Vzz_1e21_V_per_m2": -15.3, "asymmetry": 0.0, "Vzz_axis": "along c (towards a neighbouring Ru)"}, "Ga": {"Vzz_1e21_V_per_m2": 1.88, "asymmetry": 0.0, "isotope": "69Ga", "quadrupole_coupling_size_MHz": 7.75, "highest_NQR_line_MHz": 3.88}}}, "structure": {"cell": {"a": 3.077, "c": 5.929}, "sites": [["Ru", "1a", 0, 0, 0], ["Pt", "1b", 0, 0, 0.5], ["Ga", "2h", 0.5, 0.5, 0.2355]], "relaxed_in": "r²SCAN", "starting_structure": "a calculated one from the Alexandria database"}, "ground_state": {"method": "r²SCAN", "program": "dft", "energy_above_hull_meV_per_atom": 49, "magnetic_order": "none"}, "notes_on_the_results": {"notes": ["By Löwdin's projections in the DFT code, Pt's d orbitals hold 9.04 electrons, and dxy + dx²−y² − (dxz + dyz)/2 − dz² is +0.04, with z along the axis of Vzz. These counts move charge from anions to cations, so they compare only between sites with like neighbours, and to about 0.03 electron. A positive imbalance makes Vzz more positive, but uneven p orbitals, which aren't counted, often outweigh it.", "The gradient at Pt is what is left of large parts that cancel.", "At Ru and Ga, a coarser mesh of k-points may change the gradient by up to a quarter, or by 0.04 × 10²¹ V/m² where it is small.", "The remaining notes are on the crystal's structure and ground state.", "Another structure of this formula, one from Alexandria in space group P4/mmm too but with its atoms arranged differently, lies 19 meV per atom below the crystal."]}, "run_times": {"this_property": ["r²SCAN single point with electric field gradients (4 atoms, 17,576 k-points): 1.9 min on 4 vCPUs (Intel Xeon).", "r²SCAN single point with electric field gradients on a coarser k-mesh as a check (4 atoms, 7,056 k-points): 20 s on 4 vCPUs (Intel Xeon).", "r²SCAN single point (4 atoms, 3,600 k-points): 29 s on 4 vCPUs (Intel Xeon).", "Together these used 11 vCPU-minutes."]}}